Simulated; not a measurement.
{"material": "P2₁/c Co₂Al₉(001) on Pm-3m Pd₃Sn(100)", "family": "joints between two conductors", "design": {"substrate": "Pd3Sn", "film": "Co2Al9", "fit": 1}, "method": "One abrupt interface between two stoichiometric slabs in vacuum, at 0 K, with the film strained to the substrate. Indices are on the axes of each space group's standard setting. Each crystal was relaxed beforehand in r²SCAN+rVV10 in VASP. The learned potential PET-MAD ranked its faces and endings, and with D3 chose the arrangement, and but for magnetic metals and some other magnets set the film's thinning and inner displacements and each slab's far face, which DFT holds as they are. r²SCAN+rVV10 in our DFT code (PAW, 480 eV, dipole correction) relaxed up to 6 Å on each side of the interface, and the same atoms of each slab alone, for up to three pairs of endings. The values are those of the pair with the highest work of separation less the cost of its two cuts, which is the potential's less what the bare slabs gain in DFT.", "check_against_measurements": {"summary": "The works were compared with published values for 30 pairs. The 6 pairs of solid elements, whose values rest on estimated surface energies, were 0.27 J/m² off (root mean square), but the 24 of a metal on a carbide, nitride or boride, mostly measured as liquid drops and then raised by 28% (the median by which the solid metals' calculated surface energies exceed their liquids' measured surface tensions), were 1.3 J/m² too high on average, and their differences hardly beat predicting none (1.15 against 1.26 J/m²). The work functions of 41 faces, nearly all of elements, were 0.31 eV off, and 0.11 eV too low on average. Works between other compounds, and the distance, are unchecked. About a fifth of the library was added after this comparison: most of its magnets, ordered alloys and semimetals, every crystal of over 24 atoms, and those with Pr, Nd or a noble gas.", "properties": {"work of separation": {"bar": "missed, with an error in a change of 1.18 J/m², against a bar of 0.45 and 1.44 for predicting no change", "least_change_taken_as_resolved": "1.45 J/m²"}, "contact potential": {"bar": "missed, with an error in a change of 0.41 eV, against a bar of 0.30 and 0.82 for predicting no change", "least_change_taken_as_resolved": "0.45 eV"}}}, "warnings": ["Nothing tests how far the two crystals would react in time, or whether this interface could be grown. Other faces, endings or oxygen contents can give very different values."], "substrate": {"formula": "Pd3Sn", "space_group": "Pm-3m", "lattice_lengths_A": [3.993, 3.993, 3.993], "face": "(100)", "cells_in_the_ending": 1, "outer_planes_before_relaxing": "Pd₂, PdSn at 2.0 Å", "on_the_relaxed_bare_face": "each element's outermost atom lies at a depth of 0.0 Å for Pd and 1.8 Å for Sn", "bare_work_function_eV": 5.0}, "film": {"formula": "Co2Al9", "space_group": "P2_1/c", "lattice_lengths_A": [6.127, 6.216, 8.448], "face": "(001)", "cells_in_the_ending": 1, "outer_planes_before_relaxing": "Al, Al₃ at 0.4 Å, Al at 0.7 Å, Co at 1.8 Å", "on_the_relaxed_bare_face": "each element's outermost atom lies at a depth of 0.0 Å for Al and 1.3 Å for Co", "note": "The lattice lengths are the unstrained crystal's, and the bare levels the strained film's.", "bare_work_function_eV": 4.16}, "fit": "2 cells of Co₂Al₉(001) on 5 of Pd₃Sn(100), with [1-10] along [012], in 79.7 Å² and 126 atoms; the film is strained by +3.0% and +1.6% in the plane and −0.9% along its normal", "values": {"work_of_separation_J_per_m2": 5.15, "shortest_distance_across_A": 2.5, "contact_potential_eV": -0.83}, "standard_errors": {}, "definitions": {"work_of_separation_J_per_m2": "The energy to part the interface into two relaxed slabs, with the film still strained.", "shortest_distance_across_A": "The shortest distance between an atom of the substrate and one of the film.", "contact_potential_eV": "The film's work function less the substrate's, on the bare faces that join."}, "search": ["the learned potential PET-MAD, with D3's dispersion, relaxed 64 placings of 4 pairs of endings, and has a work of separation of 5.37 J/m² for this one", "Pd₃Sn ends, before relaxing and in one cell of its face, in Pd₂, PdSn at 2.0 Å", "Co₂Al₉ ends, before relaxing and in one cell of its face, in Al, Al₃ at 0.4 Å, Al at 0.7 Å, Co at 1.8 Å"], "other_endings": ["in the same DFT with Co₂Al₉ ending in Co, Al₂ at 0.5 Å, Al₂ at 0.9 Å, Co at 1.4 Å, which ranks 0.76 J/m² behind: contact potential −0.56 eV and work of separation 4.38 J/m², with a bare work function of 4.43 eV for Co₂Al₉ and Al–Pd nearest across (its joined cell's furthest atom, of Co, moved 0.65 Å)"], "bonding": "shortest distance across 2.50 Å (Al–Pd, the film's atom first); contacts within 1.17 times their covalent radii and 0.7 Å of both atoms' shortest: Al–Pd 50.2 per nm² at 2.50–2.76 Å, Co–Pd 2.5 per nm² at 3.02–3.03 Å", "structure": {"cell_A": [[3.993, 7.986, 0.0], [-7.986, 3.993, 0.0], [0.0, 0.0, 35.84]], "symbols": "Pd Sn Pd Pd Pd Sn Pd Pd Pd Sn Pd Pd Pd Sn Pd Pd Pd Sn Pd Pd Pd Sn Pd Pd Pd Sn Pd Pd Pd Sn Pd Pd Pd Sn Pd Pd Pd Sn Pd Pd Pd Sn Pd Pd Pd Sn Pd Pd Pd Sn Pd Pd Pd Sn Pd Pd Pd Sn Pd Pd Co Al Al Al Al Co Al Al Al Al Al Co Al Al Al Al Co Al Al Al Al Al Co Al Al Al Al Co Al Al Al Al Al Co Al Al Al Al Co Al Al Al Al Al Co Al Al Al Al Co Al Al Al Al Al Co Al Al Al Al Co Al Al Al Al Al", "substrate_atoms": 60, "positions_from_the_learned_potential_A": [[-2.0, 5.99, 6.7], [-3.99, 3.99, 6.73], [-3.99, 5.99, 8.66], [-2.0, 3.99, 8.66], [-2.0, 5.99, 10.65], [-3.99, 3.99, 10.68], [-4.0, 5.99, 12.64], [-2.0, 3.99, 12.64], [-2.0, 5.98, 14.62], [-4.0, 3.99, 14.63], [-3.94, 5.96, 16.74], [-1.97, 4.04, 16.73], [-2.0, 9.98, 6.7], [-3.99, 7.99, 6.73], [-3.99, 9.98, 8.66], [-2.0, 7.99, 8.66], [-2.0, 9.98, 10.65], [-3.99, 7.99, 10.68], [-4.0, 9.98, 12.65], [-2.0, 7.99, 12.64], [-2.01, 9.97, 14.65], [-4.0, 7.99, 14.63], [-3.99, 10.03, 16.73], [-2.03, 7.93, 16.71], [-5.99, 5.99, 6.7], [-0.0, 0.0, 6.73], [-0.0, 2.0, 8.66], [-5.99, 3.99, 8.66], [-5.99, 5.99, 10.65], [3.99, 7.99, 10.68], [0.0, 2.0, 12.65], [-5.99, 3.99, 12.65], [-5.98, 5.98, 14.66], [3.99, 7.98, 14.59], [-0.02, 1.95, 16.71], [-6.03, 4.0, 16.71], [2.0, 5.99, 6.7], [-0.0, 3.99, 6.73], [-0.0, 5.99, 8.66], [2.0, 3.99, 8.66], [1.99, 5.99, 10.65], [-0.0, 3.99, 10.68], [0.0, 5.99, 12.64], [2.0, 3.99, 12.65], [1.98, 6.0, 14.65], [0.0, 3.99, 14.63], [-0.04, 6.01, 16.71], [2.0, 4.0, 16.65], [-2.0, 2.0, 6.7], [-0.0, 7.99, 6.73], [-3.99, 2.0, 8.66], [2.0, 7.99, 8.66], [-2.0, 2.0, 10.65], [-0.0, 7.99, 10.68], [-0.0, 9.98, 12.65], [1.99, 7.99, 12.65], [-1.99, 2.01, 14.65], [0.01, 7.99, 14.63], [-3.99, 2.01, 16.64], [2.05, 7.97, 16.74], [-7.16, 4.2, 29.14], [0.96, 5.38, 29.01], [-3.99, 10.06, 28.95], [-1.31, 0.97, 28.71], [-0.28, 8.26, 28.71], [-3.2, 2.27, 27.98], [-7.16, 4.26, 26.88], [2.73, 6.31, 26.53], [0.92, 4.28, 26.51], [-1.18, 2.49, 26.47], [0.98, 8.47, 26.19], [-3.08, 10.49, 25.17], [0.62, 6.22, 24.67], [3.3, 8.28, 24.63], [-2.84, 2.9, 24.29], [-1.46, 8.83, 24.3], [0.95, 8.5, 23.77], [-3.0, 10.49, 22.74], [2.22, 6.84, 22.47], [-0.52, 7.2, 22.41], [-1.25, 1.59, 22.4], [-0.06, 9.95, 22.05], [3.97, 7.96, 20.99], [0.36, 5.61, 20.46], [-4.27, 9.59, 20.45], [1.63, 8.19, 20.29], [0.22, 2.31, 20.28], [-0.0, 9.94, 19.66], [-3.98, 11.95, 18.55], [1.95, 5.96, 18.27], [-1.97, 9.96, 18.21], [-2.01, 2.04, 18.24], [0.02, 8.0, 18.21], [-1.17, 6.19, 29.14], [-5.03, 3.38, 29.01], [-1.99, 4.07, 28.95], [-3.3, 6.96, 28.71], [-6.27, 6.27, 28.71], [-5.19, 8.26, 27.98], [-1.17, 6.25, 26.88], [-3.26, 4.32, 26.53], [-1.08, 10.27, 26.51], [-3.18, 8.48, 26.47], [-5.01, 6.47, 26.19], [-1.09, 4.5, 25.17], [-5.37, 4.23, 24.67], [-2.69, 6.28, 24.63], [-4.83, 8.88, 24.29], [0.54, 2.84, 24.3], [-5.04, 6.5, 23.77], [-1.01, 4.5, 22.73], [-3.76, 4.84, 22.47], [-6.51, 5.2, 22.41], [-3.25, 7.58, 22.4], [1.94, 3.96, 22.05], [-2.02, 5.96, 20.97], [-5.64, 3.6, 20.46], [-2.25, 3.59, 20.45], [-4.37, 6.18, 20.29], [-1.79, 8.31, 20.28], [-5.99, 7.94, 19.66], [-1.98, 5.97, 18.53], [-4.04, 3.97, 18.3], [0.02, 3.97, 18.24], [-4.0, 8.04, 18.26], [-5.96, 6.01, 18.18]], "relaxed_positions_A": [[-2.0, 5.99, 6.7], [-3.99, 3.99, 6.73], [-3.99, 5.99, 8.66], [-2.0, 3.99, 8.66], [-2.0, 5.99, 10.65], [-3.99, 3.99, 10.68], [-4.0, 5.99, 12.64], [-2.0, 3.99, 12.64], [-2.0, 5.99, 14.58], [-3.99, 4.0, 14.64], [-3.95, 5.95, 16.73], [-1.97, 4.03, 16.73], [-2.0, 9.98, 6.7], [-3.99, 7.99, 6.73], [-3.99, 9.98, 8.66], [-2.0, 7.99, 8.66], [-2.0, 9.98, 10.65], [-3.99, 7.99, 10.68], [-4.0, 9.98, 12.65], [-1.99, 7.99, 12.64], [-2.0, 9.96, 14.64], [-3.99, 7.98, 14.64], [-3.99, 10.02, 16.74], [-2.03, 7.94, 16.71], [-5.99, 5.99, 6.7], [-0.0, 0.0, 6.73], [-0.0, 2.0, 8.66], [-5.99, 3.99, 8.66], [-5.99, 5.99, 10.65], [3.99, 7.99, 10.68], [0.0, 2.0, 12.66], [-5.98, 3.99, 12.66], [-5.98, 5.99, 14.65], [3.99, 7.99, 14.59], [-0.0, 1.96, 16.71], [-6.03, 3.99, 16.71], [2.0, 5.99, 6.7], [-0.0, 3.99, 6.73], [-0.0, 5.99, 8.66], [2.0, 3.99, 8.66], [1.99, 5.99, 10.65], [-0.0, 3.99, 10.68], [0.01, 5.98, 12.64], [2.0, 3.99, 12.65], [1.99, 5.99, 14.65], [-0.0, 3.99, 14.63], [-0.03, 6.01, 16.71], [2.0, 4.0, 16.69], [-2.0, 2.0, 6.7], [-0.0, 7.99, 6.73], [-3.99, 2.0, 8.66], [2.0, 7.99, 8.66], [-2.0, 2.0, 10.65], [-0.0, 7.99, 10.68], [-0.0, 9.98, 12.65], [1.99, 7.99, 12.66], [-2.0, 2.01, 14.65], [0.0, 7.98, 14.64], [-3.99, 2.01, 16.69], [2.04, 7.98, 16.73], [-7.18, 4.2, 29.24], [0.94, 5.38, 29.1], [-4.01, 10.07, 29.04], [-1.33, 0.97, 28.81], [-0.31, 8.27, 28.81], [-3.22, 2.27, 28.07], [-7.19, 4.26, 26.98], [2.71, 6.32, 26.63], [0.89, 4.29, 26.61], [-1.2, 2.5, 26.57], [0.96, 8.47, 26.29], [-3.11, 10.49, 25.27], [0.6, 6.23, 24.77], [3.27, 8.29, 24.72], [-2.86, 2.9, 24.39], [-1.48, 8.84, 24.39], [0.92, 8.5, 23.87], [-3.04, 10.48, 22.82], [2.19, 6.85, 22.54], [-0.54, 7.21, 22.49], [-1.27, 1.59, 22.48], [-0.06, 9.96, 22.11], [3.97, 7.97, 21.1], [0.36, 5.64, 20.5], [-4.29, 9.62, 20.49], [1.66, 8.19, 20.33], [0.22, 2.29, 20.32], [0.01, 9.94, 19.71], [-3.98, 11.94, 18.62], [1.95, 5.98, 18.29], [-1.99, 9.95, 18.25], [-1.99, 2.05, 18.26], [0.02, 7.99, 18.27], [-1.19, 6.2, 29.24], [-5.05, 3.38, 29.1], [-2.02, 4.08, 29.04], [-3.33, 6.96, 28.81], [-6.3, 6.27, 28.81], [-5.22, 8.26, 28.07], [-1.2, 6.26, 26.98], [-3.28, 4.32, 26.63], [-1.1, 10.28, 26.61], [-3.2, 8.49, 26.57], [-5.03, 6.48, 26.29], [-1.11, 4.5, 25.27], [-5.39, 4.23, 24.77], [-2.72, 6.29, 24.72], [-4.86, 8.89, 24.39], [0.52, 2.85, 24.39], [-5.07, 6.5, 23.87], [-1.04, 4.5, 22.81], [-3.79, 4.85, 22.53], [-6.51, 5.21, 22.49], [-3.27, 7.58, 22.48], [1.92, 3.98, 22.11], [-2.02, 5.98, 21.05], [-5.66, 3.62, 20.5], [-2.24, 3.59, 20.49], [-4.38, 6.16, 20.34], [-1.8, 8.32, 20.34], [-5.99, 7.94, 19.72], [-1.99, 5.97, 18.54], [-4.04, 3.98, 18.35], [0.0, 3.97, 18.32], [-4.0, 8.04, 18.32], [-5.96, 5.99, 18.22]], "largest_force_eV_per_A": 0.021}, "run_times": ["structure search with the learned potential PET-MAD and D3 (126 atoms): 370 s on 16 vCPUs (AMD EPYC).", "r²SCAN+rVV10 relaxation of a slab in our DFT code, 5 runs (60 to 126 atoms): 35 to 244 s each on 16 vCPUs (AMD EPYC, Intel Xeon).", "r²SCAN+rVV10 single point of a slab in our DFT code, 5 runs (60 to 126 atoms): 35 to 271 s each on 16 vCPUs (AMD EPYC)."]}